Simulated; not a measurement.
{"material": "amorphous Ni₆₈Y₁₇Ta₈La₇", "family": "amorphous metals", "design": {"base": "Ni", "second": "La", "second_percent": 7, "third": "Ta", "third_percent": 8, "fourth": "Y", "fourth_percent": 17}, "nominal_atomic_percent": {"La": 7.0, "Ni": 68.0, "Ta": 8.0, "Y": 17.0}, "method": "The learned potential PET-MAD-S 1.6 cooled 6 melts of about 100 atoms (starting temperature 1800 to 1900 K) at 14 to 15 K/ps, with its pressure corrected to DFT's, to 45% of their starting temperature, and then to 300 K in a few ps. r²SCAN then relaxed each glass's atoms and volume at 0 K. So fast a quench leaves more disorder than a real glass has, and the composition may really crystallise or unmix. VASP then calculated the cells in r²SCAN at one k-point, without spin. A cell counts as relaxed if no force is over 0.15 eV/Å. For the moduli, our DFT code relaxed the atoms of each cell further, to a tolerance of 0.01 eV/Å, in r²SCAN at one k-point, at VASP's volume and with spin treated as in VASP. In the cells that gave moduli, atoms moved by up to 0.67 Å, so some of the moduli are of a slightly different structure from the other values'. Our DFT code then relaxed the atoms again under each of six strains, at ±1%. A cell gives no moduli if an atom then moves by over 0.15 Å. The cells that stay elastic may be stiffer than the others. A standard error from two or three cells can be far too small. One k-point is coarse for a metal, so a finer mesh could move the moduli either way. The moduli are Voigt's averages, an upper bound. Neighbours are counted within the mean of their solid-angle shells, and their means are over the atoms. The mean bond length averages each kind of bond's median. In the list of neighbours alone, the pairs of La, Ta and Y with any metal are instead counted up to the first minimum in each pair's radial distribution function, pooled over our metallic glasses: 4.76 Å for La–La, 4.06 Å for La–Ni, 4.40 Å for La–Ta, 4.80 Å for La–Y, 3.54 Å for Ni–Ta, 3.90 Å for Ni–Y, 3.94 Å for Ta–Ta, 4.26 Å for Ta–Y and 4.48 Å for Y–Y. For La–Y the pool was too small, and the cutoff is about 1.31 times the sum of the metallic radii. Those minima are broad, and cutoffs that were 0.1 Å shorter would lower the count around La by 3%, Ta by 3% and Y by 3%. The longest of those pairs needn't touch. The solid-angle shells leave out a large atom's furthest neighbours, so the mean coordination number is under this list's average of 13.3, and the mean bond length is shorter than it would be over this list's pairs. Counts up to those minima weren't in the check against measurements. The formation energy is from the elements' crystals and molecules, whose runs had their own cutoff and k-meshes, with no correction.", "check_against_measurements": {"summary": "Against measurements on amorphous metals, this method's mean error, and its root-mean-square error in a change, were: density 3% high and 9% (31 cases); Young's modulus 9% low and 17% (58 cases, and 2 with no value). Over amorphous materials of all sorts, they were 1% high and 2% for 50 bond lengths, and 1% high and 13% for 53 coordination numbers. No formation energy or thermal conductivity was compared. Magnetisations were compared almost only for alloys rich in Fe, Co and Ni. The spins start parallel, so a dilute alloy can keep a moment here and really be no ferromagnet, as Co₄₅Y₅₅ did, with 0.12 T. Moduli for which DFT relaxed the atoms under strain, as here, weren't compared with measurements. In those that were, a learned potential proposed how the atoms shift, which relaxes them less fully, and so gives stiffer values. So this record's method is probably further below measured moduli, on average, than that comparison shows.", "properties": {"density": {"bar": "missed, with an error in a change of 9%, against a bar of 5.5% and 80% for predicting no change", "least_change_taken_as_resolved": "10%"}, "Young's modulus": {"bar": "unchecked", "least_change_taken_as_resolved": "22%"}}}, "density_g_per_cm3": {"mean": 8.362, "standard_error": 0.025, "cells": 6}, "youngs_modulus_gpa": {"mean": 71.869, "standard_error": 2.535, "cells": 3}, "mean_coordination": {"mean": 11.393, "standard_error": 0.065, "cells": 6}, "mean_bond_length_angstrom": {"mean": 2.765, "standard_error": 0.002, "cells": 6}, "formation_energy_ev_per_atom": {"mean": -0.205, "standard_error": 0.002, "cells": 6}, "reuss_lower_bound_on_youngs_modulus_gpa": 65.974, "neighbours": {"La": {"La": {"number": 1.762, "median_distance_angstrom": 3.676}, "Ni": {"number": 11.952, "median_distance_angstrom": 3.059}, "Ta": {"number": 1.119, "median_distance_angstrom": 3.622}, "Y": {"number": 4.071, "median_distance_angstrom": 3.718}}, "Ni": {"La": {"number": 1.23, "median_distance_angstrom": 3.059}, "Ni": {"number": 5.858, "median_distance_angstrom": 2.497}, "Ta": {"number": 1.191, "median_distance_angstrom": 2.581}, "Y": {"number": 2.929, "median_distance_angstrom": 2.926}}, "Ta": {"La": {"number": 0.979, "median_distance_angstrom": 3.622}, "Ni": {"number": 10.125, "median_distance_angstrom": 2.581}, "Ta": {"number": 1.292, "median_distance_angstrom": 3.206}, "Y": {"number": 2.979, "median_distance_angstrom": 3.489}}, "Y": {"La": {"number": 1.676, "median_distance_angstrom": 3.718}, "Ni": {"number": 11.716, "median_distance_angstrom": 2.926}, "Ta": {"number": 1.402, "median_distance_angstrom": 3.489}, "Y": {"number": 3.392, "median_distance_angstrom": 3.623}}}, "notes_on_the_results": {"remarks": ["Cell 2 gave no elastic constants. An atom moved by over 0.15 Å under a strain of 1%, which doesn't count as elastic.", "Cell 5 gave no elastic constants. An atom moved by over 0.15 Å under a strain of 1%, which doesn't count as elastic.", "Cell 6 gave no elastic constants. An atom moved by over 0.15 Å under a strain of 1%, which doesn't count as elastic."]}, "run_times": ["tight r²SCAN relaxation in our DFT code, 6 runs (100 atoms): 36 to 105 s each on 16 vCPUs (AMD EPYC).", "r²SCAN relaxations in our DFT code at a strain of each sign, 23 runs (100 atoms): 86 to 304 s each on 16 vCPUs (AMD EPYC, Intel Xeon)."]}